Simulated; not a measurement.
{"formula": "PbHoCuSe3", "space_group": "Pnma", "property": "effective masses", "method": {"name": "r²SCAN without spin–orbit coupling or phonons, as the bare bands' conductivity masses, averaged over each edge's carriers at 300 K", "program": "Our DFT code and BoltzTraP2 26.3.1", "known_error": "Without spin–orbit coupling, masses in compounds of Tl, Pb, Bi, Po or At can be far off, and in our tests on two lead chalcogenides were about four times the measured ones or more."}, "notes": ["A carrier's mass is the harmonic mean over directions.", "The distance to the next band is the least at one k-point, among the states within 0.1 eV of the edge.", "Spin–orbit coupling on its heavy atoms can change the masses markedly.", "Real 4f levels, which are left out, can lie within the gap, and then take the place of a band edge.", "Coordinates of k are in the reciprocal axes of the conventional cell.", "The remaining notes are on the crystal's structure and ground state.", "Ho is calculated as trivalent, with its 4f electrons held in the core, so their moment and levels are left out. Its PAW file is pslibrary's, regenerated with an added f projector that was set by agreement with VASP.", "r²SCAN puts Cu's and Ag's filled d levels too high, so such a compound's gap is typically 0.6 to 1.1 eV too narrow, and can close.", "With spin–orbit coupling a gap in r²SCAN is usually too narrow, so it needn't be nearer the real one than the gap without.", "The ground state's values with spin–orbit coupling are our DFT code's without it, plus the changes that VASP finds in r²SCAN, since our DFT code can't add it with our PAW files that hold 4f electrons in the core."], "caution": "Some of these results are doubtful; see the notes after them.", "structure": {"cell": {"a": 10.564, "b": 4.041, "c": 13.549}, "sites": [["Pb", "4c", 0.2231, 0.25, 0.0042], ["Ho", "4c", 0.4799, 0.25, 0.2432], ["Cu", "4c", 0.2638, 0.25, 0.7212], ["Se", "4c", 0.0873, 0.25, 0.6073], ["Se", "4c", 0.2336, 0.25, 0.329], ["Se", "4c", 0.4534, 0.25, 0.6158]], "relaxed_in": "r²SCAN", "starting_structure": "a calculated one from the Materials Project"}, "values": {"electron_mass_mₑ": 0.6, "electron_masses_by_direction_mₑ": {"along b": 0.46, "along c": 0.47, "along a": 1.4}, "electron_density_of_states_mass_mₑ": 2.6, "effective_density_of_conduction_states_at_300_K_per_cm3": 1e+20, "conduction_bottom_at": "zone-boundary point k = (0, 0.5, 0.5)", "distance_to_the_next_conduction_band_eV": 0.0, "hole_mass_mₑ": 0.94, "hole_masses_by_direction_mₑ": {"along b": 0.48, "along a": 1.6, "along c": 2.2}, "hole_density_of_states_mass_mₑ": 1.2, "effective_density_of_valence_states_at_300_K_per_cm3": 3.1e+19, "valence_top_at": "Γ", "distance_to_the_next_valence_band_eV": 0.0}, "ground_state": {"method": "r²SCAN", "program": "our DFT code", "energy_above_hull_meV_per_atom": 0, "magnetic_order_without_4f_moments": "none"}, "notes_on_the_results": {"notes": ["Two bands meet at the conduction bottom, to within 5 meV.", "HSE06 puts the conduction bottom near k = (0, 0.39, 0), so the electrons' masses may differ from these.", "The remaining notes are on the crystal's structure and ground state.", "The ground state's band edges weren't searched for again with spin–orbit coupling, so its gap with that may be too wide."]}, "run_times": {"this_property": ["Our DFT code, r²SCAN single point with band energies, 6 runs (24 atoms, 20 k-points): from 20 s (bands at 28 k-points) to 81 s (bands at 320 k-points) on 16 vCPUs (AMD EPYC), summing to 5.7 min.", "Our DFT code, r²SCAN single point with band energies (24 atoms, 20 k-points, bands at 1 k-point): 23 s on 4 vCPUs (AMD EPYC).", "BoltzTraP2, band interpolation and Boltzmann transport (24 atoms, 12 bands, 656 irreducible k-points): 16 s on 4 vCPUs (AMD EPYC).", "Together these used 94 vCPU-minutes."]}}